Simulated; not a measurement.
{"formula": "NdVO4", "space_group": "I4_1/amd", "property": "Bader charges", "method": {"name": "r²SCAN, with Bader's analysis of the density", "program": "our DFT code", "known_error": "In our tests on ten compounds of lanthanides with 4f in the core, our DFT code's charge on the lanthanide was 0.03 to 0.08 e higher than VASP's, and no other element's differed by more."}, "notes": ["A Bader charge is not an oxidation state: in a salt it's usually smaller, and in an alloy it also counts how the atoms share the space.", "Our own script averages the atoms' charges, and gives any maximum of the density on a bond between two like atoms of a non-metal or metalloid to those atoms.", "The remaining notes are on the crystal's structure and ground state.", "Nd is calculated as trivalent, with its 4f electrons held in the core, so their moment and levels are left out. Its PAW file is pslibrary's, regenerated with an added f projector that was set by agreement with VASP.", "The gap in r²SCAN is usually too narrow, but the 4f levels that are left out, above all Pr's and Tb's, can really lie inside a wide gap, and make the real one narrower still."], "values": {"mean_charges_e": {"Nd": 2.3, "V": 2.26, "O": -1.14}, "mean_basin_volumes_Å3": {"Nd": 15.9, "V": 7.5, "O": 15.9}}, "structure": {"origin_choice": 2, "cell": {"a": 7.362, "c": 6.437}, "sites": [["Nd", "4a", 0, 0.75, 0.125], ["V", "4b", 0, 0.25, 0.375], ["O", "16h", 0, 0.0707, 0.2062]], "relaxed_in": "r²SCAN", "starting_structure": "a measured one from the Crystallography Open Database"}, "ground_state": {"method": "r²SCAN", "program": "our DFT code", "energy_above_hull_meV_per_atom": 0, "magnetic_order_without_4f_moments": "none"}, "notes_on_the_results": {"notes": ["The remaining notes are on the crystal's structure and ground state.", "An estimate puts this formula's other structure higher. It rests on a stored DFT result in our DFT code's r²SCAN+rVV10, shifted by a fit to the scale of our DFT code's r²SCAN. Only the shift depends on a structure that a learned potential relaxed."]}, "run_times": {"this_property": ["Our DFT code, r²SCAN single point with Bader charges (12 atoms, 6×6×6 k-mesh): 13 s on 4 vCPUs (AMD EPYC)."]}}